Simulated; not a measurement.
{"formula": "C5H8ClNO3", "space_group": "P2_12_12_1", "property": "effective masses", "method": {"name": "r²SCAN+rVV10 without spin–orbit coupling or phonons, as the bare bands' conductivity masses, averaged over each edge's carriers at 300 K", "program": "The DFT code and BoltzTraP2 26.3.1"}, "notes": ["A carrier's mass is the harmonic mean over directions.", "The distance to the next band is the least at one k-point, among the states within 0.1 eV of the edge.", "A density-of-states mass gives the effective density of states at 300 K, and can lie under the conductivity mass where a band isn't parabolic.", "Values are capped at 50 mₑ. A heavier mass is only rough, and the interpolation's noise can make it far too light.", "Coordinates of k are in the reciprocal axes of the conventional cell.", "The remaining notes are on the crystal's structure and ground state.", "In a crystal of molecules, the gap in r²SCAN+rVV10 was typically 35 to 45% narrower than by G₀W₀ in our tests."], "caution": "Some of these results are doubtful; see the notes after them.", "values": {"electron_mass_mₑ": 4.3, "electron_masses_by_direction_mₑ": {"along a": 1.9, "along c": 6.6, "along b": "over 50"}, "electron_density_of_states_mass_mₑ": 7.2, "effective_density_of_conduction_states_at_300_K_per_cm3": 4.8e+20, "conduction_bottom_at": "zone-boundary point k = (0.5, 0, 0)", "distance_to_the_next_conduction_band_eV": 0.0, "hole_mass_mₑ": 5.2, "hole_masses_by_direction_mₑ": {"along c": 4.2, "along b": 5.9, "along a": 5.9}, "hole_density_of_states_mass_mₑ": 4.2, "effective_density_of_valence_states_at_300_K_per_cm3": 2.2e+20, "valence_top_at": "Γ", "distance_to_the_next_valence_band_eV": 0.0}, "structure": {"cell": {"a": 5.374, "b": 11.305, "c": 11.63}, "sites": [["C", "4a", 0.0782, 0.2301, 0.1912], ["C", "4a", 0.1924, 0.693, 0.7039], ["C", "4a", 0.1816, 0.8507, 0.0222], ["C", "4a", 0.2423, 0.0234, 0.4982], ["C", "4a", 0.256, 0.9469, 0.6054], ["H", "4a", -0.0102, 0.851, 0.0527], ["H", "4a", 0.0277, 0.1707, 0.019], ["H", "4a", 0.0831, 0.7872, 0.3221], ["H", "4a", 0.0485, 0.1821, 0.2716], ["H", "4a", 0.0581, 0.5678, 0.7989], ["H", "4a", 0.1502, 0.0155, 0.9285], ["H", "4a", 0.1928, 0.7978, 0.9441], ["H", "4a", 0.2013, 0.1892, 0.5881], ["O", "4a", 0.0166, 0.6949, 0.6375], ["O", "4a", 0.146, 0.9733, 0.6958], ["O", "4a", 0.2066, 0.6244, 0.7945], ["N", "4a", 0.0995, 0.1483, 0.0971], ["Cl", "4a", 0.0776, 0.5175, 0.0526]], "relaxed_in": "r²SCAN+rVV10", "starting_structure": "a measured one from the Crystallography Open Database"}, "ground_state": {"method": "r²SCAN+rVV10", "program": "dft", "energy_above_hull_meV_per_atom": 190, "magnetic_order": "none"}, "notes_on_the_results": {"notes": ["Electrons, whose edge lies at the zone-boundary point k = (0.5, 0, 0): 1.85 mₑ along a, 6.58 along c and 96 along b, with a harmonic mean of 4.26. Their density-of-states mass, with all bands and valleys, is 7.15 mₑ. Two bands meet at the edge, to within 5 meV.", "A check of the slopes at some points suggests that the interpolation makes the holes about 11% too heavy.", "The remaining notes are on the crystal's structure and ground state.", "Its volume ends 8% smaller than in the measured structure from which it began. The calculation leaves out thermal and zero-point expansion."], "on_the_method": {"known_error": "We have no test on crystals of molecules or on bands as narrow as its electrons' and holes', whose masses depend strongly on the functional, and whose real carriers often hop as small polarons."}}, "run_times": {"this_property": ["r²SCAN+rVV10 single point with band energies, 7 runs (72 atoms, 12 k-points): from 14 s (bands at 1 k-point) to 6.2 min (bands at 320 k-points) on 16 vCPUs (Intel Xeon), summing to 17 min.", "BoltzTraP2, band interpolation and Boltzmann transport (72 atoms, 10 bands, 244 irreducible k-points): 6 s on 4 vCPUs (AMD EPYC).", "Together these used 4.4 vCPU-hours."]}}